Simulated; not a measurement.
{"formula": "MgMn2V2O8", "space_group": "Amm2", "property": "refractive index and optical absorption", "method": {"name": "r²SCAN+U by independent particles, moved to HSE06's gap, without excitons, local fields, phonons or spin–orbit coupling", "program": "dft", "known_error": "We have no test on magnets, and in our tests on 54 other crystals with direct gaps over 1.2 eV, it missed the refractive index measured below the gap by 3% on average."}, "notes": ["In a magnet one shift for all transitions is crude, and those within an ion's own shell, which colour many such crystals, are missing.", "The onsets share the error of HSE06's gap. In our tests on 44 magnetic insulators of 3d metals, HSE06 missed the measured gap, mostly an edge of absorption, by 0.7 eV on average, and was usually too wide.", "The remaining notes are on the crystal's structure and ground state.", "In our tests on oxides of divalent Mn or Ni, the gap in r²SCAN with a U was mostly too narrow, by up to 1.8 eV.", "r²SCAN+U can choose the wrong magnetic order, or give one to a crystal that really has none."], "caution": "The crystal's structure or ground state is in some doubt; see the notes after the results.", "values": {"refractive_index_at_long_wavelengths": 2.08, "electronic_permittivity": 4.33, "refractive_index_at_589_nm": 2.17, "refractive_index_at_589_nm_by_polarisation": {"along a": 2.12, "along b": 2.17, "along c": 2.22}, "birefringence_at_long_wavelengths": 0.076, "birefringence_at_589_nm": 0.102, "abbe_number": 15, "onset_of_direct_absorption_at_1_per_μm_eV": 3.5, "onset_above_band_gap_eV": 0.12, "onset_of_direct_absorption_at_10_per_μm_eV": 3.58, "direct_absorption_at_589_nm_per_μm": 0, "efficiency_of_an_ideal_solar_cell_0.5_μm_thick_by_direct_absorption_percent": 1.2}, "structure": {"cell": {"a": 6.418, "b": 5.751, "c": 8.754}, "sites": [["Mg", "2a", 0, 0, 0], ["Mn", "4c", 0.2586, 0, 0.3414], ["V", "2a", 0, 0, 0.6893], ["V", "2b", 0.5, 0, 0.9838], ["O", "4c", 0.2067, 0, 0.5769], ["O", "4c", 0.2753, 0, 0.0947], ["O", "4d", 0, 0.2372, 0.822], ["O", "4e", 0.5, 0.2424, 0.8709]], "relaxed_in": "r²SCAN+U (U = 1.7 eV on Mn and 1 eV on V)", "starting_structure": "a calculated one from the Materials Project"}, "ground_state": {"method": "r²SCAN+U", "program": "dft", "energy_above_hull_meV_per_atom": 67, "magnetic_order": "antiferromagnetic"}, "notes_on_the_results": {"notes": ["Every transition is moved up by 1.01 eV, which makes the least direct gap 3.49 eV, as in HSE06. The band gap in HSE06 is 3.37 eV, and without phonons nothing is absorbed between the two.", "The transition across r²SCAN+U's least direct gap is weak: its Kane energy 2|p|²/m is 0.07 eV, as a mean over polarisations (0.00 along a, 0.00 along b and 0.22 along c). That is summed over the 2 transitions within about 0.03 eV of the lowest. The first transition at that point whose mean Kane energy is 1 eV or more lies 1.73 eV higher. But absorption is strong just above that gap, so the transition across the least direct gap doesn't describe the edge.", "The polarisations' onsets lie close together: their spread, from where one reaches 1 per μm to where all do, is 0.01 eV.", "Up to 10 eV, the mean ε₂, smoothed by 0.1 eV, has peaks of 3.3 at 3.9 eV, 5.3 at 5.2 eV, 4.7 at 6.4 eV and 5.0 at 9.0 eV.", "The remaining notes are on the crystal's structure and ground state.", "Learned potentials relaxed some other structures of this formula and put them higher, and DFT didn't calculate them, so one may still be lower."]}, "run_times": {"this_property": ["HSE06 single point with band energies (26 atoms, 24 k-points, bands at 5 k-points, spin-polarised): 61 s on 16 vCPUs (AMD EPYC).", "r²SCAN+U single point with independent-particle optics (26 atoms, 120 k-points, 60-point k-mesh for the optics, 227 bands, k·p interpolation between the k-points, spin-polarised): 1.7 min on 16 vCPUs (AMD EPYC).", "r²SCAN+U single point with independent-particle optics (26 atoms, 120 k-points, 1 k-point for the optics, 76 empty bands, spin-polarised): 81 s on 16 vCPUs (AMD EPYC).", "Together these used 65 vCPU-minutes."]}}